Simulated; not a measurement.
{"formula": "RbLaNb6Cl18", "space_group": "R3", "property": "electric field gradients and quadrupole couplings", "method": {"name": "r²SCAN+rVV10", "program": "dft", "known_error": "In our tests on 74 crystals, 83 quadrupole couplings of various elements lay typically 10% from the measured ones, and within 25% four times in five, though small ones can be far off."}, "notes": ["The gradients are for atoms at rest. Vzz is the tensor's principal value of largest size. A coupling is the size of eQVzz/h, for the isotope's tabulated quadrupole moment Q (Stone, IAEA, INDC(NDS)-0833, 2021). A site's number counts its element's sites in the structure's order.", "The remaining notes are on the crystal's structure and ground state.", "The gap of a halide in r²SCAN+rVV10 is typically 25 to 35% too narrow, by our tests."], "values": {"sites": {"Rb": {"Vzz_1e21_V_per_m2": 0.98, "asymmetry": 0.0, "isotope": "87Rb", "quadrupole_coupling_size_MHz": 3.17, "highest_NQR_line_MHz": 1.58}, "La": {"Vzz_1e21_V_per_m2": -1.16, "asymmetry": 0.0, "isotope": "139La", "quadrupole_coupling_size_MHz": 5.77, "highest_NQR_line_MHz": 1.24}, "Nb1": {"Vzz_1e21_V_per_m2": -6.19, "asymmetry": 0.19, "isotope": "93Nb", "quadrupole_coupling_size_MHz": 47.9, "highest_NQR_line_MHz": 7.95}, "Nb2": {"Vzz_1e21_V_per_m2": -5.43, "asymmetry": 0.25, "isotope": "93Nb", "quadrupole_coupling_size_MHz": 42.0, "highest_NQR_line_MHz": 6.96}, "Cl1": {"Vzz_1e21_V_per_m2": 9.7, "asymmetry": 0.21, "Vzz_axis": "towards a neighbouring Nb", "isotope": "35Cl", "quadrupole_coupling_size_MHz": 19.2, "highest_NQR_line_MHz": 9.65}, "Cl2": {"Vzz_1e21_V_per_m2": -8.7, "asymmetry": 0.58, "Vzz_axis": "at 88° to its shortest bond (to Nb)", "isotope": "35Cl", "quadrupole_coupling_size_MHz": 17.2, "highest_NQR_line_MHz": 9.06}, "Cl3": {"Vzz_1e21_V_per_m2": -8.88, "asymmetry": 0.55, "Vzz_axis": "at 90° to its shortest bond (to Nb)", "isotope": "35Cl", "quadrupole_coupling_size_MHz": 17.5, "highest_NQR_line_MHz": 9.19}, "Cl4": {"Vzz_1e21_V_per_m2": 9.1, "asymmetry": 0.46, "Vzz_axis": "towards a neighbouring Nb", "isotope": "35Cl", "quadrupole_coupling_size_MHz": 18.0, "highest_NQR_line_MHz": 9.3}, "Cl5": {"Vzz_1e21_V_per_m2": -8.73, "asymmetry": 0.61, "Vzz_axis": "at 87° to its shortest bond (to Nb)", "isotope": "35Cl", "quadrupole_coupling_size_MHz": 17.2, "highest_NQR_line_MHz": 9.14}, "Cl6": {"Vzz_1e21_V_per_m2": -8.11, "asymmetry": 0.64, "Vzz_axis": "at 88° to its shortest bond (to Nb)", "isotope": "35Cl", "quadrupole_coupling_size_MHz": 16.0, "highest_NQR_line_MHz": 8.55}}}, "structure": {"cell": {"a": 9.336, "c": 25.817}, "sites": [["Rb", "3a", 0, 0, -0.0005], ["La", "3a", 0, 0, 0.2756], ["Nb", "9b", 0.0342, 0.1946, 0.8234], ["Nb", "9b", 0.1743, 0.7024, 0.3984], ["Cl", "9b", 0.0371, 0.262, 0.2155], ["Cl", "9b", 0.0418, 0.2295, 0.6684], ["Cl", "9b", 0.0632, 0.2483, 0.4443], ["Cl", "9b", 0.1109, 0.7058, 0.0062], ["Cl", "9b", 0.148, 0.7289, 0.7774], ["Cl", "9b", 0.1442, 0.7075, 0.5531]], "relaxed_in": "r²SCAN+rVV10", "starting_structure": "a guess, made by putting other elements into another crystal's structure, and relaxing or resizing it with learned potentials"}, "ground_state": {"method": "r²SCAN+rVV10", "program": "dft", "energy_above_hull_meV_per_atom": 0, "magnetic_order": "none"}, "notes_on_the_results": {"notes": ["By Löwdin's projections, Cl1's p orbital along the axis of Vzz holds 1.71 electrons, and the two across it 1.88 each on average; Cl3's p orbital along the axis of Vzz holds 1.87 electrons, and the two across it 1.71 each on average; Cl4's p orbital along the axis of Vzz holds 1.73 electrons, and the two across it 1.89 each on average. These counts move charge from anions to cations, so they compare only between sites with like neighbours, and to about 0.03 electron. In our tests an imbalance of under 0.2 electron followed the gradient poorly."]}, "run_times": {"this_property": ["r²SCAN+rVV10 single point with electric field gradients (26 atoms, 4×4×4 k-mesh): 66 s on 16 vCPUs (Intel Xeon).", "r²SCAN+rVV10 single point (26 atoms, 4×4×4 k-mesh): 41 s on 16 vCPUs (Intel Xeon).", "Together these used 29 vCPU-minutes."]}}